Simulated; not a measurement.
{"formula": "YAg3", "space_group": "Pm-3n", "property": "electric field gradients and quadrupole couplings", "method": {"name": "r²SCAN", "program": "dft", "known_error": "In our tests on 74 crystals, 83 quadrupole couplings of various elements lay typically 10% from the measured ones, and within 25% four times in five, though small ones can be far off."}, "notes": ["The gradients are for atoms at rest. Vzz is the tensor's principal value of largest size."], "structure": {"cell": {"a": 5.43}, "sites": [["Y", "2a", 0, 0, 0], ["Ag", "6c", 0.25, 0, 0.5]], "relaxed_in": "r²SCAN", "starting_structure": "a calculated one from the Alexandria database"}, "values": {"sites": {"Y": {"Vzz_1e21_V_per_m2": 0.0}, "Ag": {"Vzz_1e21_V_per_m2": -6.65, "asymmetry": 0.0, "Vzz_axis": "along ⟨100⟩ (towards a neighbouring Ag)"}}}, "ground_state": {"method": "r²SCAN", "program": "dft", "energy_above_hull_meV_per_atom": 29, "magnetic_order": "none"}, "notes_on_the_results": {"notes": ["Among the atoms of Ag, Vzz lies along 3 different directions.", "By Löwdin's projections, Ag's d orbitals hold 9.78 electrons, and dxy + dx²−y² − (dxz + dyz)/2 − dz² is +0.01, with z along the axis of Vzz. These counts move charge from anions to cations, so they compare only between sites with like neighbours, and to about 0.03 electron. A positive imbalance makes Vzz more positive, but uneven p orbitals, which aren't counted, often outweigh it.", "The remaining notes are on the crystal's structure and ground state.", "Another structure of this formula, one built by analogy with a form of YAu₃, in space group Pmmn, lies 17 meV per atom below the crystal."]}, "run_times": {"this_property": ["r²SCAN single point with electric field gradients, 2 runs (8 atoms): 19 s (1,372 k-points) and 32 s (2,916 k-points) on 4 vCPUs (Intel Xeon).", "r²SCAN single point (8 atoms, 9×9×9 k-mesh): 17 s on 4 vCPUs (Intel Xeon).", "Together these used 4.5 vCPU-minutes."]}}